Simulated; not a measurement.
{"formula": "La5Ni", "space_group": "Cm", "property": "a calculation that gave no result", "of": {"calculation": "small strains"}, "method": {"name": "small strains, for the crystal as relaxed in r²SCAN", "program": "The DFT code for the ground state"}, "notes": ["The remaining notes are on the crystal's structure and ground state.", "r²SCAN can give a metal moments that are too large, or that the real one lacks, and can choose the wrong order."], "structure": {"cell": {"a": 12.6, "b": 3.727, "c": 8.961, "beta": 107.02}, "sites": [["La", "2a", 0, 0, 0], ["La", "2a", 0.0638, 0, 0.4239], ["La", "2a", 0.2952, 0, 0.1881], ["La", "2a", 0.3642, 0, 0.619], ["La", "2a", 0.6802, 0, 0.7975], ["Ni", "2a", 0.7329, 0, 0.3947]], "relaxed_in": "r²SCAN", "starting_structure": "a calculated one from the Alexandria database"}, "ground_state": {"method": "r²SCAN", "program": "dft", "energy_above_hull_meV_per_atom": 59, "magnetic_order": "ferrimagnetic"}, "notes_on_the_results": {"notes": ["A strained cell's calculation didn't finish."]}, "run_times": {"this_calculation": ["r²SCAN relaxation in a fixed cell for the elastic constants, 7 runs (6 atoms, 2,592 k-points, spin-polarised): from 4.2 min (3 steps) to 8.0 min (7 steps) on 16 vCPUs (AMD EPYC), summing to 44 min.", "r²SCAN relaxation in a fixed cell for the elastic constants, with its SCF unconverged, 9 runs (6 atoms, 2,592 k-points, spin-polarised): 13 to 90 min each on 16 vCPUs, summing to 8.1 h.", "r²SCAN relaxation in a fixed cell for the elastic constants, 12 runs (6 atoms, 2,592 k-points, spin-polarised): from 66 min (11 steps) to 5.7 h (17 steps) on 16 vCPUs, summing to 35 h.", "r²SCAN relaxation in a fixed cell for the elastic constants, unfinished (6 atoms, 2,592 k-points, spin-polarised): 5.8 h on 16 vCPUs (Intel Xeon).", "Together these used 793 vCPU-hours."]}}